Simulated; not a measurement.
{"material": "amorphous SiO₂/largely crystalline HfO₂ with an oxide layer of 50% Lu and 50% Sc", "family": "dipole layers between amorphous silica and largely crystalline hafnia", "design": {"dopant": "Sc", "codopant": "Lu", "share": 50}, "added_cations_1e14_per_cm2": {"Lu": 3.63, "Sc": 3.63}, "method": "Learned potentials made this structure. NEP89 quenched the two films, and PET-MAD relaxed them, and then, with every mass set to 25 u, melted the middle of the stack at 5000 K, held it at 3200 K for 4.5 ps, cooled it to 1400 K in 9 ps and then to 100 K, and relaxed it. r²SCAN at 500 eV (PAW, Γ point, dipole correction) then relaxed it for up to 12 steps, towards 0.12 eV/Å. Atoms tagged 0 stayed where the potentials put them, and those tagged 2 moved as one body. The undoped stacks' and crystalline oxides' values were calculated beforehand in the DFT code, with the same PAW files. A threshold shift is the vacuum step of a blank, which is the same stack with a layer of HfO₂, less this stack's.", "check_against_measurements": "This method missed its check: for six elements, differences between mean shifts were 0.32 V off, where 0.25 was allowed and predicting no change gives 0.44. That supports a large change's direction, and not its size. The other quantities are unchecked. No measured shift was compared for Lu. Measured with Sc alone, in other stacks: −0.05 V for a whole film of its oxide, with fixed charge taken out (Adachi et al., ECS Transactions 11(4), 157, 2007).", "limits": "There is no silicon channel, gate metal or fixed charge, and the layer was put at the interface by hand. The potentials have no explicit long-range electrostatics. PET-MAD's energies favour large dipoles more than r²SCAN's do, so it probably exaggerates differences between layers. The slab's free faces can set its gap. The melt's height is fixed by an assumed volume for each oxide, which the added thickness mostly repeats.", "note": "This is one small glass. Its step scatters from glass to glass by 0.6 to 1.2 V, depending on the layer, so only the mean of many is a prediction. A state's shares are as the DFT code divides it among the atoms, and another division would give other shares.", "zero_of_the_shifts": "The blank only adds HfO₂ to HfO₂, which should shift nothing, yet its vacuum step lies 0.26 ± 0.05 V from that of the stack with no layer, for an unknown cause. So the zero of these shifts is unsure by about that much, and those from the blank were mostly more negative than the measured ones. This layer's mean shift is negative from the blank and positive from the stack with no layer, so the calculation doesn't show which way it moves a threshold.", "threshold_shift_of_all_cells_V": {"mean": -0.151, "standard_error": 0.079, "cells": 128, "mean_from_the_stack_with_no_layer": 0.113}, "r2SCAN": {"vacuum_step_hafnia_less_silica_eV": -1.21, "slab_gap_eV": 4.388, "highest_filled_state_shares": {"O": 0.91, "Si": 0.04, "Hf": 0.0, "Sc": 0.0, "Lu": 0.05}, "lowest_empty_state_shares": {"O": 0.31, "Si": 0.01, "Hf": 0.2, "Sc": 0.48, "Lu": 0.01}, "threshold_shift_V": -0.178, "largest_force_left_eV_per_angstrom": 0.073, "dopants": {"Lu": {"effective_coordination_number": 4.98, "oxygen_bond_angstrom": 2.174, "share_of_its_oxygens_on_Si": 0.81, "share_of_its_oxygens_on_Hf": 0.19}, "Sc": {"effective_coordination_number": 4.74, "oxygen_bond_angstrom": 2.088, "share_of_its_oxygens_on_Si": 0.43, "share_of_its_oxygens_on_Hf": 0.5}}, "Si_O_Si_bridges": 39, "oxygens_on_one_Si": 18, "O_O_bonds": 0}, "structure_from_the_learned_potentials": {"cell_angstrom": [10.5, 10.5, 29.0], "elements": "O O O Si O O Si Si O O O O O O Si O O Si Si O O O Si O O Si Si Si Si O O O Si Si O O O O O O O O O Si O Si O O O O O O Si Si Si O Si O Si O Si O O Si O Si Si O O O O O O O Hf O O O Hf O O O Hf O O O O Hf Hf Hf O Hf Hf Hf O Hf Hf O Hf O Hf Hf O O O Hf Hf O O O O O Hf O O O Hf O O O Hf Hf O Hf O Hf Hf O O O O O O O O O Hf O O O O O O O O O O Sc Lu O O O O Lu Lu O O Sc Sc O O Sc O Lu", "tags": "00101011101100111000011000001111010101111000110011001100011111110000110021212221121112122211212111211121221221111212221222212111111222112222121211111111111111111111", "positions_angstrom": [[1.993, 1.491, 8.999], [4.124, 2.274, 7.602], [0.897, 8.466, 10.038], [9.264, 4.665, 6.077], [8.512, 8.593, 10.033], [5.684, 2.677, 5.57], [4.809, 9.671, 9.587], [3.924, 3.646, 11.432], [8.214, 0.519, 10.46], [8.797, 4.752, 7.632], [6.791, 9.406, 11.956], [2.3, 7.872, 12.233], [2.145, 7.383, 8.062], [10.11, 0.345, 8.754], [6.738, 5.136, 11.03], [8.744, 7.361, 14.59], [3.505, 3.507, 9.879], [0.971, 0.713, 7.991], [4.201, 2.12, 5.996], [4.209, 0.537, 5.634], [8.827, 8.846, 6.087], [3.972, 2.157, 12.083], [8.778, 10.073, 9.294], [0.707, 1.694, 6.708], [6.186, 9.282, 6.066], [2.077, 8.446, 6.829], [9.853, 7.606, 6.397], [4.667, 9.713, 6.455], [6.811, 0.475, 11.267], [3.407, 9.289, 10.244], [7.86, 4.374, 11.911], [6.828, 4.829, 9.417], [0.854, 7.152, 9.026], [10.386, 4.866, 14.858], [7.365, 2.613, 7.701], [5.333, 4.506, 11.589], [4.688, 10.034, 8.043], [1.56, 10.27, 11.943], [10.256, 9.658, 14.029], [0.876, 5.874, 9.966], [4.08, 10.409, 13.566], [10.065, 7.369, 8.023], [2.804, 2.816, 5.423], [7.881, 3.848, 8.619], [5.487, 0.451, 10.344], [8.351, 2.849, 11.512], [1.689, 9.894, 7.434], [1.978, 3.761, 7.7], [8.904, 9.243, 16.285], [6.956, 6.73, 11.321], [3.549, 8.567, 6.154], [7.71, 10.076, 8.09], [3.6, 1.469, 13.517], [9.74, 8.501, 15.05], [2.926, 2.761, 8.569], [8.186, 3.61, 5.404], [1.425, 3.113, 6.315], [5.841, 8.417, 9.734], [7.695, 10.373, 16.078], [8.783, 4.68, 15.215], [7.086, 8.233, 10.752], [9.568, 2.348, 12.391], [6.994, 1.914, 11.984], [2.022, 9.04, 11.061], [9.304, 6.249, 5.661], [7.235, 2.443, 6.079], [7.643, 9.903, 6.48], [7.726, 0.898, 5.788], [8.61, 3.078, 9.884], [3.001, 4.562, 12.38], [0.268, 4.088, 5.744], [0.856, 7.983, 5.846], [8.387, 4.954, 23.543], [7.066, 8.553, 19.391], [1.842, 3.201, 23.167], [9.415, 3.25, 17.773], [8.384, 1.454, 23.539], [0.371, 10.202, 21.782], [9.757, 8.451, 22.068], [4.287, 1.54, 19.978], [6.948, 1.427, 19.803], [0.369, 3.203, 21.78], [2.44, 6.655, 16.189], [9.503, 4.861, 19.897], [1.83, 1.449, 19.425], [3.094, 10.209, 21.584], [3.959, 8.38, 19.918], [1.843, 10.202, 23.169], [1.843, 6.7, 23.163], [7.094, 6.702, 23.171], [6.572, 9.664, 15.201], [2.899, 3.223, 19.422], [4.509, 8.454, 22.066], [3.139, 10.215, 19.402], [3.137, 8.454, 23.535], [8.114, 10.23, 19.494], [7.974, 6.801, 19.358], [1.752, 4.944, 19.725], [7.09, 3.201, 23.168], [2.029, 1.308, 14.004], [8.142, 3.212, 19.526], [0.282, 5.055, 18.29], [0.694, 1.453, 23.595], [4.088, 2.56, 14.647], [3.137, 4.951, 23.534], [9.757, 1.452, 22.068], [0.295, 1.598, 18.145], [5.946, 8.456, 23.596], [5.619, 3.201, 21.778], [9.582, 8.405, 19.886], [9.516, 1.663, 19.94], [3.084, 4.961, 15.352], [5.512, 1.491, 18.334], [3.096, 6.704, 21.58], [6.173, 4.37, 15.792], [5.622, 6.704, 21.781], [4.504, 1.451, 22.068], [0.696, 4.955, 23.593], [0.643, 8.122, 15.874], [8.345, 10.202, 21.584], [7.092, 10.202, 23.168], [9.755, 4.952, 22.068], [8.387, 8.452, 23.541], [5.596, 4.904, 17.971], [0.696, 8.449, 23.594], [3.082, 6.59, 19.458], [10.494, 8.506, 17.985], [6.831, 3.11, 17.859], [1.654, 9.37, 18.506], [3.946, 6.257, 17.598], [6.934, 4.988, 19.557], [8.344, 6.702, 21.585], [0.372, 6.701, 21.774], [5.945, 4.952, 23.592], [9.706, 10.381, 18.234], [1.505, 6.858, 18.132], [4.508, 4.952, 22.064], [5.943, 1.451, 23.594], [3.09, 3.198, 21.581], [3.136, 1.454, 23.544], [1.552, 3.393, 17.759], [8.341, 3.206, 21.584], [7.138, 0.314, 17.544], [5.623, 10.203, 21.775], [4.272, 3.135, 17.889], [3.298, 8.054, 15.04], [0.918, 1.241, 16.313], [2.182, 2.801, 15.742], [5.211, 8.627, 14.117], [4.318, 4.964, 19.834], [0.266, 5.725, 13.58], [0.626, 5.456, 16.204], [8.351, 1.269, 15.409], [1.979, 9.462, 13.884], [10.303, 1.384, 14.07], [5.695, 6.514, 14.274], [4.286, 0.054, 17.843], [4.724, 4.646, 14.361], [7.923, 3.148, 16.172], [6.857, 6.4, 17.436], [0.475, 3.347, 14.774], [7.32, 6.224, 15.452], [9.443, 6.674, 17.966], [1.478, 5.918, 11.958]]}, "structure_after_r2SCAN": {"cell_angstrom": [10.5, 10.5, 29.0], "elements": "O O O Si O O Si Si O O O O O O Si O O Si Si O O O Si O O Si Si Si Si O O O Si Si O O O O O O O O O Si O Si O O O O O O Si Si Si O Si O Si O Si O O Si O Si Si O O O O O O O Hf O O O Hf O O O Hf O O O O Hf Hf Hf O Hf Hf Hf O Hf Hf O Hf O Hf Hf O O O Hf Hf O O O O O Hf O O O Hf O O O Hf Hf O Hf O Hf Hf O O O O O O O O O Hf O O O O O O O O O O Sc Lu O O O O Lu Lu O O Sc Sc O O Sc O Lu", "tags": "00101011101100111000011000001111010101111000110011001100011111110000110021212221121112122211212111211121221221111212221222212111111222112222121211111111111111111111", "positions_angstrom": [[1.993, 1.491, 8.999], [4.124, 2.274, 7.602], [0.936, 8.409, 10.106], [9.264, 4.665, 6.077], [8.558, 8.672, 10.082], [5.684, 2.677, 5.57], [4.835, 9.723, 9.585], [3.903, 3.866, 11.353], [8.176, 0.6, 10.413], [8.797, 4.752, 7.632], [6.782, 9.515, 11.963], [2.387, 8.098, 12.278], [2.145, 7.383, 8.062], [10.11, 0.345, 8.754], [6.748, 5.243, 10.976], [8.67, 7.824, 14.419], [3.511, 3.614, 9.813], [0.971, 0.713, 7.991], [4.201, 2.12, 5.996], [4.209, 0.537, 5.634], [8.827, 8.846, 6.087], [3.989, 2.407, 12.031], [8.77, 10.122, 9.296], [0.707, 1.694, 6.708], [6.186, 9.282, 6.066], [2.077, 8.446, 6.829], [9.853, 7.606, 6.397], [4.667, 9.713, 6.455], [6.8, 0.576, 11.248], [3.43, 9.298, 10.184], [7.822, 4.462, 11.887], [6.833, 4.864, 9.385], [0.854, 7.152, 9.026], [10.364, 5.304, 14.735], [7.365, 2.613, 7.701], [5.303, 4.728, 11.534], [4.688, 10.034, 8.043], [1.593, 10.447, 11.783], [10.222, 10.083, 13.875], [0.85, 5.843, 9.913], [4.066, 10.766, 13.524], [10.065, 7.369, 8.023], [2.804, 2.816, 5.423], [7.881, 3.848, 8.619], [5.462, 0.529, 10.343], [8.338, 2.953, 11.493], [1.689, 9.894, 7.434], [1.978, 3.761, 7.7], [8.897, 9.709, 16.14], [7.02, 6.812, 11.298], [3.549, 8.567, 6.154], [7.71, 10.076, 8.09], [3.591, 1.817, 13.487], [9.69, 8.937, 14.885], [2.926, 2.761, 8.569], [8.186, 3.61, 5.404], [1.425, 3.113, 6.315], [5.888, 8.495, 9.754], [7.665, 10.827, 15.94], [8.764, 5.121, 15.075], [7.124, 8.324, 10.778], [9.589, 2.54, 12.34], [7.001, 2.003, 11.971], [2.063, 9.15, 11.028], [9.304, 6.249, 5.661], [7.235, 2.443, 6.079], [7.643, 9.903, 6.48], [7.726, 0.898, 5.788], [8.618, 3.121, 9.877], [2.982, 4.798, 12.292], [0.268, 4.088, 5.744], [0.856, 7.983, 5.846], [8.342, 5.503, 23.368], [7.022, 9.052, 19.216], [1.798, 3.75, 22.992], [9.371, 3.769, 17.621], [8.34, 2.003, 23.363], [0.326, 10.751, 21.606], [9.713, 9.0, 21.893], [4.259, 2.077, 19.798], [6.909, 1.948, 19.628], [0.324, 3.752, 21.604], [2.41, 7.101, 16.042], [9.453, 5.411, 19.73], [1.794, 1.992, 19.304], [3.049, 10.758, 21.408], [3.893, 8.928, 19.737], [1.798, 10.751, 22.994], [1.799, 7.249, 22.987], [7.049, 7.25, 22.995], [6.583, 10.102, 15.034], [2.868, 3.762, 19.255], [4.465, 9.003, 21.89], [3.078, 10.754, 19.216], [3.093, 9.003, 23.36], [8.051, 10.738, 19.324], [7.948, 7.312, 19.183], [1.722, 5.487, 19.563], [7.045, 3.75, 22.992], [2.014, 1.652, 13.909], [8.093, 3.737, 19.358], [0.245, 5.589, 18.144], [0.65, 2.002, 23.42], [4.057, 2.948, 14.581], [3.093, 5.5, 23.358], [9.712, 2.001, 21.892], [0.25, 2.118, 18.035], [5.901, 9.004, 23.42], [5.574, 3.75, 21.602], [9.538, 8.94, 19.704], [9.48, 2.206, 19.783], [3.04, 5.398, 15.196], [5.462, 2.01, 18.156], [3.051, 7.252, 21.404], [6.149, 4.809, 15.611], [5.577, 7.252, 21.605], [4.46, 2.0, 21.892], [0.652, 5.504, 23.418], [0.61, 8.57, 15.687], [8.3, 10.751, 21.409], [7.048, 10.751, 22.992], [9.71, 5.501, 21.893], [8.343, 9.001, 23.366], [5.558, 5.414, 17.804], [0.652, 8.998, 23.418], [3.049, 7.124, 19.284], [10.441, 9.047, 17.793], [6.784, 3.62, 17.706], [1.582, 9.966, 18.295], [3.906, 6.737, 17.437], [6.892, 5.511, 19.387], [8.299, 7.251, 21.41], [0.327, 7.25, 21.598], [5.9, 5.501, 23.417], [9.627, 10.919, 18.07], [1.469, 7.412, 17.978], [4.464, 5.501, 21.888], [5.899, 2.0, 23.418], [3.046, 3.746, 21.405], [3.091, 2.002, 23.368], [1.509, 3.906, 17.628], [8.296, 3.754, 21.408], [7.063, 0.776, 17.382], [5.579, 10.752, 21.599], [4.223, 3.658, 17.704], [3.305, 8.474, 14.954], [0.871, 1.746, 16.204], [2.18, 3.277, 15.644], [5.217, 9.018, 13.981], [4.289, 5.496, 19.667], [0.211, 6.183, 13.466], [0.583, 5.926, 16.071], [8.32, 1.725, 15.306], [1.96, 9.813, 13.788], [10.315, 1.771, 14.097], [5.652, 6.896, 14.092], [4.201, 0.61, 17.647], [4.68, 5.064, 14.188], [7.876, 3.611, 16.026], [6.817, 6.884, 17.234], [0.491, 3.81, 14.626], [7.287, 6.637, 15.263], [9.41, 7.199, 17.79], [1.478, 6.195, 11.875]]}, "run_times": ["melt and quench of 2 cells with the learned potential PET-MAD, 64 runs (164 atoms): 2,068 to 5,318 s each on 4 vCPUs (AMD EPYC, Intel Xeon).", "r²SCAN relaxation, 128 runs (164 atoms): 130 to 958 s each on 16 vCPUs (AMD EPYC, Intel Xeon).", "HSE06 single point, 4 runs (164 atoms): 495 to 709 s each on 16 vCPUs (AMD EPYC)."]}